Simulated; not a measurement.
{"material": "Ca₂In on 6H-SiC(0001)", "family": "contacts to silicon carbide", "design": {"semiconductor": "6H-SiC", "face": "(0001)", "contact": "Ca2In"}, "name": "Ca₂In on 6H-SiC(0001)", "semiconductor": "6H-SiC", "semiconductor_face": "(0001)", "contact": "Ca2In", "contact_structure": "relaxed from COD 7222694", "contact_space_group": "Pnma", "spin": "none, so any magnetic order is left out", "terminating_element": null, "segregated_element": null, "method": "Periodic cells of alternating semiconductor and contact, each with two interfaces and its own orientation of the contact, which takes the strain. The learned potential PET-MAD chose each cell's endings and arrangement. Our DFT code then relaxed all but the semiconductor's middle in r²SCAN (PAW, 480 eV). A barrier joins r²SCAN's Fermi level to the bulk's HSE06 band edges through the electrostatic potential in that middle, with spin–orbit coupling in the valence edge. It is the named face's, and the interface energy is the mean of that face's and the opposite one's. The interface energy is against the bulk semiconductor and the strained contact, whose strain energy is the learned potential's, at the chemical potentials given, which are in the middle of any range that is left free, and against the pure element for any added atoms. That with no reservoir has each cell at the potentials that favour it least, of those that the two crystals allow. A relaxation has settled once its forces are under 0.12 eV/Å and the next step promises under 0.03 eV, or once they are under 0.35 eV/Å and two steps have gained under 0.03 eV.", "check_against_measurements": {"summary": "This method failed its comparison with measurements on such contacts. Against 8 published barriers of cleanly laid or reacted contacts on bare 6H-SiC, it was 0.39 eV off (root mean square), and 0.18 eV too high on average. Seven more, on oxygen-covered 3C-SiC, were 0.71 eV too low. Over all 15, the difference between two contacts was 0.51 eV off, which is worse than the 0.41 eV of predicting none, and had the right sign in only 12 of 23 pairs that differ by 0.2 eV or more. Most compounds, and interface energies, are unchecked. The calculated gaps are 0.11 to 0.14 eV under the measured ones in Hara's thesis (Kyoto University). So these values are this method's, and aren't known to be a real contact's.", "properties": {}}, "notes": ["on this polar face the barrier is rough, as the potential's slope in the semiconductor's middle is followed in a straight line to the face", "every interface is clean and at 0 K; the search lets the outer 3 to 4 Å of each crystal mix, which for a reactive metal can take up most or all of the contact, as that may be only 11 Å thick", "the search is short and can miss the lowest arrangement, and the barriers have no image lowering or band bending", "the k-mesh is shifted to leave out the zone's centre, so states at a band's very edge aren't sampled; a negative barrier means that the Fermi level lies in the band, and its size is rough", "VASP supplied the band edges' small steps from the k-mesh to the true extrema, and the spin–orbit shift", "the search could add or remove outer atoms, so the element that meets the contact needn't be the one that usually ends this face"], "electron_barrier_eV": 0.84, "hole_barrier_eV": 2.07, "hse06_band_gap_eV": 2.91, "interface_energy_J_per_m2": 1.37, "interface_energy_with_no_reservoir_J_per_m2": 1.42, "values_are": "means over the cells", "cells_without_a_result": 0, "barrier_standard_error_eV": 0.26, "barrier_standard_error_is": "from these cells' scatter", "chemical_potentials_against_the_elements_eV": {"Si": -0.36, "C": -0.36, "Ca": -0.35, "In": -0.7}, "cells": [{"contact_face": "(101)", "contact_strains_percent": [0.3, -0.8], "area_angstrom2": 65.6, "formula": "C72Ca17In8Si72", "electron_barrier_eV": 1.1, "hole_barrier_eV": 1.81, "interface_energy_J_per_m2": 1.41, "rough_electron_barrier_at_the_opposite_face_eV": 2.06, "k_mesh": [6, 2, 1], "largest_force_eV_per_angstrom": 0.072, "relaxation_settled": true, "thickest_mixed_layer_angstrom": 0.0, "contact_atoms": 25, "contact_atoms_over_3.6_angstrom_from_the_semiconductors": 13, "structure_from_the_learned_potential": {"lattice_angstrom": [[0.0, 5.329, 0.0], [-12.307, 0.0, 0.0], [-2.705, 0.477, 34.669]], "species": ["In", "Ca", "In", "Ca", "Ca", "Ca", "Ca", "C", "C", "C", "C", "C", "C", "C", "C", "Si", "Si", "Si", "Si", "Si", "Si", "Si", "Si", "C", "C", "C", "C", "C", "C", "C", "C", "Si", "Si", "Si", "Si", "Si", "Si", "Si", "Si", "C", "C", "C", "C", "C", "C", "C", "C", "Si", "Si", "Si", "Si", "Si", "Si", "Si", "Si", "C", "C", "C", "C", "C", "C", "C", "C", "Si", "Si", "Si", "Si", "Si", "Si", "Si", "Si", "C", "C", "C", "C", "C", "C", "C", "C", "Si", "Si", "Si", "Si", "Si", "Si", "Si", "Si", "C", "C", "C", "C", "C", "C", "C", "C", "Si", "Si", "Si", "Si", "Si", "Si", "Si", "Si", "C", "C", "C", "C", "C", "C", "C", "C", "Si", "Si", "Si", "Si", "Si", "Si", "Si", "Si", "C", "C", "C", "C", "C", "C", "C", "C", "Si", "Si", "Si", "Si", "Si", "Si", "Si", "Si", "C", "C", "C", "C", "C", "C", "C", "C", "Si", "Si", "Si", "Si", "Si", "Si", "Si", "Si", "In", "Ca", "Ca", "In", "Ca", "Ca", "In", "Ca", "Ca", "Ca", "In", "Ca", "Ca", "In", "Ca", "Ca", "Ca", "In"], "cartesian_positions_angstrom": [[-5.101, 5.033, -14.528], [-7.677, 4.896, -12.433], [-11.895, 5.16, -12.356], [-1.388, 2.592, -12.355], [-10.095, 2.421, -12.402], [-5.28, 2.439, -12.325], [-3.19, 5.289, -12.095], [-12.272, 3.576, -10.445], [-3.083, 3.548, -10.454], [-1.54, 0.903, -10.43], [-9.197, 3.542, -10.407], [-10.778, 0.877, -10.403], [-7.688, 0.856, -10.363], [-4.629, 0.901, -10.387], [-6.184, 3.547, -10.378], [-12.299, 1.776, -9.802], [-9.184, 1.762, -9.795], [-10.706, 4.427, -9.786], [-1.528, 4.455, -9.799], [-4.669, 4.441, -9.792], [-3.101, 1.8, -9.78], [-7.693, 4.413, -9.728], [-6.191, 1.757, -9.759], [-0.002, 1.792, -7.889], [-1.538, 4.441, -7.892], [-10.767, 4.44, -7.873], [-9.241, 1.769, -7.868], [-4.611, 4.436, -7.873], [-3.075, 1.78, -7.871], [-7.695, 4.434, -7.826], [-6.157, 1.771, -7.845], [-12.304, 0.005, -7.262], [-10.767, 2.667, -7.249], [-3.08, 0.0, -7.257], [-1.541, 2.668, -7.254], [-9.233, -0.001, -7.234], [-4.621, 2.664, -7.244], [-7.698, 2.655, -7.23], [-6.152, 5.324, -7.233], [-9.234, 0.0, -5.335], [-10.772, 2.665, -5.345], [-6.152, 5.325, -5.334], [-7.696, 2.658, -5.332], [-3.076, 5.329, -5.351], [-4.614, 2.663, -5.342], [-0.002, 0.004, -5.355], [-1.538, 2.668, -5.351], [-10.771, 4.442, -4.726], [-0.002, 1.778, -4.728], [-7.694, 4.438, -4.723], [-9.234, 1.775, -4.722], [-4.613, 4.439, -4.724], [-6.154, 1.774, -4.723], [-1.538, 4.444, -4.729], [-3.076, 1.776, -4.728], [-10.768, 4.441, -2.831], [0.0, 1.776, -2.831], [-7.692, 4.441, -2.831], [-9.23, 1.776, -2.831], [-4.615, 4.441, -2.831], [-6.153, 1.776, -2.831], [-1.538, 4.441, -2.831], [-3.077, 1.776, -2.831], [0.0, 3.553, -2.204], [-1.538, 0.888, -2.204], [-9.23, 3.553, -2.204], [-10.768, 0.888, -2.204], [-6.153, 3.553, -2.204], [-7.692, 0.888, -2.204], [-3.077, 3.553, -2.204], [-4.615, 0.888, -2.204], [0.0, 3.553, -0.317], [-1.538, 0.888, -0.317], [-9.23, 3.553, -0.317], [-10.768, 0.888, -0.317], [-6.153, 3.553, -0.317], [-7.692, 0.888, -0.317], [-3.077, 3.553, -0.317], [-4.615, 0.888, -0.317], [-9.23, 0.0, 0.314], [-10.768, 2.664, 0.314], [-6.153, 5.329, 0.314], [-7.692, 2.664, 0.314], [-3.077, 5.329, 0.314], [-4.615, 2.664, 0.314], [0.0, 0.0, 0.314], [-1.538, 2.664, 0.314], [-9.23, 0.0, 2.206], [-10.768, 2.664, 2.206], [-6.153, 5.329, 2.206], [-7.692, 2.664, 2.206], [-3.077, 5.329, 2.206], [-4.615, 2.664, 2.206], [0.0, 0.0, 2.206], [-1.538, 2.664, 2.206], [0.0, 3.553, 2.831], [-1.538, 0.888, 2.831], [-9.23, 3.553, 2.831], [-10.768, 0.888, 2.831], [-6.153, 3.553, 2.831], [-7.692, 0.888, 2.831], [-3.077, 3.553, 2.831], [-4.615, 0.888, 2.831], [0.003, 3.555, 4.725], [-1.537, 0.889, 4.72], [-9.227, 3.554, 4.728], [-10.768, 0.885, 4.722], [-6.154, 3.554, 4.727], [-7.693, 0.89, 4.721], [-3.078, 3.554, 4.723], [-4.615, 0.886, 4.719], [-10.764, 4.44, 5.356], [0.002, 1.776, 5.346], [-7.69, 4.449, 5.35], [-9.236, 1.773, 5.347], [-4.615, 4.443, 5.349], [-6.152, 1.772, 5.34], [-1.538, 4.442, 5.344], [-3.077, 1.774, 5.34], [-12.303, 1.776, 7.236], [-3.083, 1.774, 7.229], [-1.54, 4.442, 7.235], [-6.153, 1.769, 7.231], [-9.24, 1.772, 7.242], [-7.687, 4.458, 7.252], [-10.759, 4.443, 7.259], [-4.614, 4.448, 7.252], [-7.696, 2.667, 7.816], [-1.54, 2.658, 7.844], [-12.307, 5.328, 7.863], [-4.62, 2.665, 7.848], [-3.069, 5.334, 7.871], [-10.775, 2.667, 7.883], [-9.229, 0.006, 7.898], [-6.144, 5.332, 7.89], [-7.701, 2.675, 9.67], [-1.55, 2.637, 9.724], [-12.307, 5.319, 9.757], [-4.643, 2.666, 9.734], [-10.783, 2.671, 9.803], [-3.061, 5.335, 9.791], [-9.222, 0.012, 9.851], [-6.128, 5.33, 9.849], [-1.521, 4.38, 10.367], [-9.209, 1.834, 10.398], [-6.194, 1.817, 10.383], [-3.106, 1.809, 10.386], [-7.671, 4.403, 10.413], [-0.028, 1.749, 10.444], [-4.558, 4.408, 10.445], [-10.8, 4.449, 10.485], [-7.487, 2.819, 12.693], [-1.698, 0.556, 12.872], [-9.34, 0.173, 12.978], [-3.512, 3.186, 12.862], [-11.754, 3.072, 13.132], [-5.68, 0.246, 13.159], [-11.684, 0.288, 15.245], [-8.8, 2.846, 15.604], [-2.632, 0.15, 16.231], [-5.064, 2.861, 15.785], [-6.821, 0.195, 16.573], [-0.076, 2.9, 16.93], [-9.831, 0.206, 17.818], [-2.893, 2.895, 18.498], [-4.543, 0.236, 19.197], [-6.942, 2.858, 18.752], [-0.922, 0.225, 19.444], [-10.311, 2.871, 19.709]]}, "structure_relaxed_in_r2scan": {"lattice_angstrom": [[0.0, 5.329, 0.0], [-12.307, 0.0, 0.0], [-2.606, 0.506, 34.667]], "species": ["In", "Ca", "In", "Ca", "Ca", "Ca", "Ca", "C", "C", "C", "C", "C", "C", "C", "C", "Si", "Si", "Si", "Si", "Si", "Si", "Si", "Si", "C", "C", "C", "C", "C", "C", "C", "C", "Si", "Si", "Si", "Si", "Si", "Si", "Si", "Si", "C", "C", "C", "C", "C", "C", "C", "C", "Si", "Si", "Si", "Si", "Si", "Si", "Si", "Si", "C", "C", "C", "C", "C", "C", "C", "C", "Si", "Si", "Si", "Si", "Si", "Si", "Si", "Si", "C", "C", "C", "C", "C", "C", "C", "C", "Si", "Si", "Si", "Si", "Si", "Si", "Si", "Si", "C", "C", "C", "C", "C", "C", "C", "C", "Si", "Si", "Si", "Si", "Si", "Si", "Si", "Si", "C", "C", "C", "C", "C", "C", "C", "C", "Si", "Si", "Si", "Si", "Si", "Si", "Si", "Si", "C", "C", "C", "C", "C", "C", "C", "C", "Si", "Si", "Si", "Si", "Si", "Si", "Si", "Si", "C", "C", "C", "C", "C", "C", "C", "C", "Si", "Si", "Si", "Si", "Si", "Si", "Si", "Si", "In", "Ca", "Ca", "In", "Ca", "Ca", "In", "Ca", "Ca", "Ca", "In", "Ca", "Ca", "In", "Ca", "Ca", "Ca", "In"], "cartesian_positions_angstrom": [[-5.091, 5.088, -14.562], [-7.64, 4.854, -12.401], [-11.877, 5.149, -12.249], [-1.358, 2.589, -12.279], [-10.036, 2.378, -12.36], [-5.231, 2.46, -12.294], [-3.172, 5.292, -12.06], [-12.271, 3.572, -10.428], [-3.082, 3.54, -10.468], [-1.526, 0.894, -10.432], [-9.203, 3.546, -10.394], [-10.779, 0.87, -10.386], [-7.698, 0.861, -10.371], [-4.634, 0.901, -10.404], [-6.194, 3.554, -10.395], [-12.286, 1.769, -9.775], [-9.176, 1.761, -9.77], [-10.704, 4.422, -9.75], [-1.526, 4.444, -9.784], [-4.678, 4.442, -9.793], [-3.11, 1.799, -9.78], [-7.698, 4.419, -9.712], [-6.205, 1.759, -9.761], [-0.003, 1.791, -7.879], [-1.539, 4.44, -7.889], [-10.766, 4.44, -7.857], [-9.242, 1.771, -7.86], [-4.613, 4.438, -7.881], [-3.073, 1.779, -7.878], [-7.694, 4.436, -7.827], [-6.156, 1.775, -7.855], [-12.304, 0.004, -7.255], [-10.767, 2.667, -7.238], [-3.082, -0.0, -7.259], [-1.541, 2.667, -7.25], [-9.231, -0.001, -7.226], [-4.621, 2.666, -7.25], [-7.694, 2.658, -7.229], [-6.151, 5.328, -7.236], [-9.232, 0.0, -5.332], [-10.771, 2.664, -5.34], [-6.15, 5.327, -5.337], [-7.695, 2.66, -5.333], [-3.076, 5.33, -5.353], [-4.614, 2.665, -5.346], [-0.003, 0.004, -5.351], [-1.539, 2.668, -5.349], [-10.771, 4.442, -4.723], [-0.002, 1.778, -4.725], [-7.691, 4.439, -4.722], [-9.232, 1.775, -4.719], [-4.613, 4.44, -4.725], [-6.152, 1.774, -4.723], [-1.54, 4.444, -4.728], [-3.077, 1.777, -4.728], [-10.768, 4.441, -2.831], [0.0, 1.776, -2.831], [-7.692, 4.441, -2.831], [-9.23, 1.776, -2.831], [-4.615, 4.441, -2.831], [-6.153, 1.776, -2.831], [-1.538, 4.441, -2.831], [-3.077, 1.776, -2.831], [0.0, 3.553, -2.204], [-1.538, 0.888, -2.204], [-9.23, 3.553, -2.204], [-10.768, 0.888, -2.204], [-6.153, 3.553, -2.204], [-7.692, 0.888, -2.204], [-3.077, 3.553, -2.204], [-4.615, 0.888, -2.204], [0.0, 3.553, -0.317], [-1.538, 0.888, -0.317], [-9.23, 3.553, -0.317], [-10.768, 0.888, -0.317], [-6.153, 3.553, -0.317], [-7.692, 0.888, -0.317], [-3.077, 3.553, -0.317], [-4.615, 0.888, -0.317], [-9.23, 0.0, 0.314], [-10.768, 2.664, 0.314], [-6.153, 5.329, 0.314], [-7.692, 2.664, 0.314], [-3.077, 5.329, 0.314], [-4.615, 2.664, 0.314], [0.0, 0.0, 0.314], [-1.538, 2.664, 0.314], [-9.23, 0.0, 2.206], [-10.768, 2.664, 2.206], [-6.153, 5.329, 2.206], [-7.692, 2.664, 2.206], [-3.077, 5.329, 2.206], [-4.615, 2.664, 2.206], [0.0, 0.0, 2.206], [-1.538, 2.664, 2.206], [0.0, 3.553, 2.831], [-1.538, 0.888, 2.831], [-9.23, 3.553, 2.831], [-10.768, 0.888, 2.831], [-6.153, 3.553, 2.831], [-7.692, 0.888, 2.831], [-3.077, 3.553, 2.831], [-4.615, 0.888, 2.831], [0.0, 3.552, 4.728], [-1.541, 0.889, 4.72], [-9.233, 3.552, 4.731], [-10.773, 0.884, 4.721], [-6.158, 3.552, 4.728], [-7.698, 0.89, 4.718], [-3.08, 3.553, 4.722], [-4.618, 0.885, 4.717], [-10.77, 4.441, 5.36], [-0.0, 1.773, 5.348], [-7.696, 4.45, 5.348], [-9.241, 1.77, 5.347], [-4.618, 4.442, 5.346], [-6.156, 1.769, 5.336], [-1.54, 4.442, 5.345], [-3.081, 1.774, 5.339], [-12.308, 1.769, 7.237], [-3.088, 1.772, 7.225], [-1.543, 4.439, 7.232], [-6.158, 1.766, 7.223], [-9.247, 1.768, 7.239], [-7.696, 4.455, 7.249], [-10.77, 4.441, 7.266], [-4.619, 4.443, 7.248], [-7.702, 2.664, 7.81], [-1.542, 2.653, 7.845], [-12.318, 5.325, 7.886], [-4.628, 2.659, 7.847], [-3.073, 5.332, 7.866], [-10.782, 2.662, 7.89], [-9.239, 0.003, 7.907], [-6.15, 5.329, 7.884], [-7.703, 2.674, 9.66], [-1.553, 2.626, 9.716], [-12.326, 5.306, 9.784], [-4.647, 2.654, 9.737], [-10.784, 2.657, 9.794], [-3.072, 5.325, 9.78], [-9.232, 0.008, 9.865], [-6.139, 5.327, 9.842], [-1.548, 4.358, 10.377], [-9.213, 1.835, 10.381], [-6.202, 1.812, 10.38], [-3.1, 1.798, 10.377], [-7.679, 4.404, 10.401], [-0.027, 1.748, 10.479], [-4.57, 4.403, 10.436], [-10.814, 4.426, 10.517], [-7.507, 2.808, 12.663], [-1.599, 0.612, 12.832], [-9.373, 0.16, 12.915], [-3.42, 3.236, 12.799], [-11.743, 3.094, 13.14], [-5.666, 0.246, 13.14], [-11.628, 0.313, 15.256], [-8.799, 2.834, 15.653], [-2.589, 0.194, 16.229], [-5.041, 2.894, 15.762], [-6.744, 0.227, 16.619], [-0.047, 2.916, 16.917], [-9.782, 0.189, 17.843], [-2.862, 2.912, 18.471], [-4.467, 0.261, 19.204], [-6.878, 2.918, 18.719], [-0.893, 0.252, 19.438], [-10.23, 2.823, 19.744]]}}, {"contact_face": "(100)", "contact_strains_percent": [-0.8, -6.9], "area_angstrom2": 49.2, "formula": "C54Ca17In8Si54", "electron_barrier_eV": 0.59, "hole_barrier_eV": 2.32, "interface_energy_J_per_m2": 1.33, "rough_electron_barrier_at_the_opposite_face_eV": 2.65, "k_mesh": [6, 4, 1], "largest_force_eV_per_angstrom": 0.059, "relaxation_settled": true, "thickest_mixed_layer_angstrom": 0.0, "contact_atoms": 25, "contact_atoms_over_3.6_angstrom_from_the_semiconductors": 17, "structure_from_the_learned_potential": {"lattice_angstrom": [[0.0, 5.329, 0.0], [-9.23, 0.0, 0.0], [1.637, 0.318, 38.172]], "species": ["In", "In", "Ca", "Ca", "Ca", "Ca", "C", "C", "C", "C", "C", "C", "Si", "Si", "Si", "Si", "Si", "Si", "C", "C", "C", "C", "C", "C", "Si", "Si", "Si", "Si", "Si", "Si", "C", "C", "C", "C", "C", "C", "Si", "Si", "Si", "Si", "Si", "Si", "C", "C", "C", "C", "C", "C", "Si", "Si", "Si", "Si", "Si", "Si", "C", "C", "C", "C", "C", "C", "Si", "Si", "Si", "Si", "Si", "Si", "C", "C", "C", "C", "C", "C", "Si", "Si", "Si", "Si", "Si", "Si", "C", "C", "C", "C", "C", "C", "Si", "Si", "Si", "Si", "Si", "Si", "C", "C", "C", "C", "C", "C", "Si", "Si", "Si", "Si", "Si", "Si", "C", "C", "C", "C", "C", "C", "Si", "Si", "Si", "Si", "Si", "Si", "In", "In", "Ca", "Ca", "Ca", "Ca", "Ca", "In", "In", "Ca", "Ca", "Ca", "Ca", "In", "In", "Ca", "Ca", "Ca", "Ca"], "cartesian_positions_angstrom": [[-4.824, 5.022, -14.755], [-0.895, 2.347, -14.878], [-3.994, 2.456, -12.424], [-1.542, 4.933, -12.456], [-8.059, 2.557, -12.276], [-6.118, 5.293, -12.05], [-6.158, 3.546, -10.44], [-3.052, 3.549, -10.419], [-4.611, 0.909, -10.407], [-7.695, 0.905, -10.419], [-0.022, 3.557, -10.406], [-1.547, 0.857, -10.356], [-4.569, 4.441, -9.813], [-3.05, 1.763, -9.792], [-7.735, 4.452, -9.801], [-0.039, 1.761, -9.8], [-6.148, 1.801, -9.777], [-1.543, 4.416, -9.745], [-4.617, 4.439, -7.882], [-7.692, 4.441, -7.877], [-6.156, 1.779, -7.864], [-3.08, 1.778, -7.858], [-9.23, 1.776, -7.863], [-1.541, 4.433, -7.834], [-6.153, 5.327, -7.262], [-4.614, 2.666, -7.252], [-3.081, 0.001, -7.247], [-7.697, 2.666, -7.254], [-9.23, 0.001, -7.246], [-1.54, 2.656, -7.237], [-6.154, 5.328, -5.349], [-7.693, 2.666, -5.344], [-3.081, 5.328, -5.34], [-4.618, 2.666, -5.343], [0.0, -0.001, -5.339], [-1.539, 2.661, -5.334], [-7.691, 4.442, -4.729], [0.001, 1.776, -4.726], [-4.617, 4.44, -4.728], [-6.155, 1.776, -4.731], [-1.54, 4.44, -4.728], [-3.079, 1.776, -4.727], [-7.692, 4.441, -2.831], [0.0, 1.776, -2.831], [-4.615, 4.441, -2.831], [-6.153, 1.776, -2.831], [-1.538, 4.441, -2.831], [-3.077, 1.776, -2.831], [0.0, 3.553, -2.204], [-1.538, 0.888, -2.204], [-6.153, 3.553, -2.204], [-7.692, 0.888, -2.204], [-3.077, 3.553, -2.204], [-4.615, 0.888, -2.204], [0.0, 3.553, -0.317], [-1.538, 0.888, -0.317], [-6.153, 3.553, -0.317], [-7.692, 0.888, -0.317], [-3.077, 3.553, -0.317], [-4.615, 0.888, -0.317], [-6.153, 5.329, 0.314], [-7.692, 2.664, 0.314], [-3.077, 5.329, 0.314], [-4.615, 2.664, 0.314], [0.0, 0.0, 0.314], [-1.538, 2.664, 0.314], [-6.153, 5.329, 2.206], [-7.692, 2.664, 2.206], [-3.077, 5.329, 2.206], [-4.615, 2.664, 2.206], [0.0, 0.0, 2.206], [-1.538, 2.664, 2.206], [0.0, 3.553, 2.831], [-1.538, 0.888, 2.831], [-6.153, 3.553, 2.831], [-7.692, 0.888, 2.831], [-3.077, 3.553, 2.831], [-4.615, 0.888, 2.831], [-0.003, 3.552, 4.725], [-1.537, 0.891, 4.725], [-6.152, 3.556, 4.725], [-7.689, 0.886, 4.725], [-3.074, 3.551, 4.725], [-4.618, 0.888, 4.725], [-7.696, 4.435, 5.344], [0.007, 1.775, 5.344], [-4.608, 4.44, 5.344], [-6.155, 1.783, 5.345], [-1.54, 4.447, 5.345], [-3.081, 1.771, 5.345], [-6.158, 1.79, 7.246], [-7.7, 4.434, 7.245], [-4.603, 4.442, 7.245], [-9.219, 1.776, 7.245], [-3.085, 1.77, 7.246], [-1.543, 4.455, 7.247], [-6.154, 5.331, 7.817], [-1.538, 2.667, 7.819], [-4.616, 2.667, 7.87], [-9.23, 5.332, 7.872], [-3.077, 5.332, 7.897], [-7.693, 2.667, 7.896], [-6.155, 5.331, 9.669], [-1.538, 2.666, 9.673], [-4.618, 2.666, 9.792], [-9.23, 5.332, 9.794], [-7.693, 2.665, 9.869], [-3.077, 5.331, 9.872], [-4.686, 4.441, 10.407], [-3.046, 1.84, 10.409], [-1.503, 4.385, 10.411], [-6.122, 1.72, 10.413], [-7.659, 4.5, 10.409], [-0.066, 1.778, 10.414], [-6.16, 5.331, 12.718], [-1.528, 2.669, 12.734], [-3.075, 5.333, 12.783], [-7.686, 2.668, 12.833], [-4.568, 2.666, 14.177], [-0.034, 5.332, 14.254], [-6.129, 5.333, 15.994], [-3.072, 5.333, 16.044], [-7.688, 2.67, 16.124], [-1.548, 2.668, 16.166], [-4.777, 2.668, 17.896], [-9.068, 5.332, 17.97], [-3.096, 5.335, 19.388], [-6.145, 5.334, 19.458], [-1.432, 2.669, 19.589], [-7.598, 2.671, 20.121], [-3.852, 2.674, 21.829], [-0.525, 5.33, 21.734], [-6.358, 5.353, 22.67]]}, "structure_relaxed_in_r2scan": {"lattice_angstrom": [[0.0, 5.329, 0.0], [-9.23, 0.0, 0.0], [1.014, 0.332, 38.179]], "species": ["In", "In", "Ca", "Ca", "Ca", "Ca", "C", "C", "C", "C", "C", "C", "Si", "Si", "Si", "Si", "Si", "Si", "C", "C", "C", "C", "C", "C", "Si", "Si", "Si", "Si", "Si", "Si", "C", "C", "C", "C", "C", "C", "Si", "Si", "Si", "Si", "Si", "Si", "C", "C", "C", "C", "C", "C", "Si", "Si", "Si", "Si", "Si", "Si", "C", "C", "C", "C", "C", "C", "Si", "Si", "Si", "Si", "Si", "Si", "C", "C", "C", "C", "C", "C", "Si", "Si", "Si", "Si", "Si", "Si", "C", "C", "C", "C", "C", "C", "Si", "Si", "Si", "Si", "Si", "Si", "C", "C", "C", "C", "C", "C", "Si", "Si", "Si", "Si", "Si", "Si", "C", "C", "C", "C", "C", "C", "Si", "Si", "Si", "Si", "Si", "Si", "In", "In", "Ca", "Ca", "Ca", "Ca", "Ca", "In", "In", "Ca", "Ca", "Ca", "Ca", "In", "In", "Ca", "Ca", "Ca", "Ca"], "cartesian_positions_angstrom": [[-4.083, 5.075, -14.728], [-1.819, 2.295, -14.836], [-4.215, 2.554, -12.241], [-1.622, 4.861, -12.35], [-8.154, 2.533, -12.212], [-6.087, 5.308, -12.042], [-6.154, 3.538, -10.48], [-3.044, 3.559, -10.407], [-4.605, 0.905, -10.409], [-7.7, 0.9, -10.426], [-0.039, 3.553, -10.395], [-1.54, 0.859, -10.349], [-4.564, 4.448, -9.792], [-3.035, 1.763, -9.775], [-7.738, 4.447, -9.808], [-0.047, 1.753, -9.769], [-6.152, 1.799, -9.776], [-1.54, 4.418, -9.698], [-4.62, 4.441, -7.882], [-7.689, 4.442, -7.888], [-6.156, 1.784, -7.873], [-3.08, 1.78, -7.86], [-9.228, 1.778, -7.859], [-1.54, 4.437, -7.822], [-6.156, 5.331, -7.263], [-4.614, 2.668, -7.251], [-3.084, 0.005, -7.24], [-7.694, 2.669, -7.252], [-9.224, 0.002, -7.242], [-1.54, 2.656, -7.23], [-6.155, 5.332, -5.352], [-7.692, 2.669, -5.345], [-3.082, 5.329, -5.338], [-4.618, 2.668, -5.344], [0.004, -0.0, -5.34], [-1.538, 2.661, -5.331], [-7.69, 4.442, -4.728], [0.003, 1.776, -4.726], [-4.619, 4.443, -4.728], [-6.155, 1.778, -4.731], [-1.539, 4.441, -4.728], [-3.08, 1.777, -4.726], [-7.692, 4.441, -2.831], [0.0, 1.776, -2.831], [-4.615, 4.441, -2.831], [-6.153, 1.776, -2.831], [-1.538, 4.441, -2.831], [-3.077, 1.776, -2.831], [0.0, 3.553, -2.204], [-1.538, 0.888, -2.204], [-6.153, 3.553, -2.204], [-7.692, 0.888, -2.204], [-3.077, 3.553, -2.204], [-4.615, 0.888, -2.204], [0.0, 3.553, -0.317], [-1.538, 0.888, -0.317], [-6.153, 3.553, -0.317], [-7.692, 0.888, -0.317], [-3.077, 3.553, -0.317], [-4.615, 0.888, -0.317], [-6.153, 5.329, 0.314], [-7.692, 2.664, 0.314], [-3.077, 5.329, 0.314], [-4.615, 2.664, 0.314], [0.0, 0.0, 0.314], [-1.538, 2.664, 0.314], [-6.153, 5.329, 2.206], [-7.692, 2.664, 2.206], [-3.077, 5.329, 2.206], [-4.615, 2.664, 2.206], [0.0, 0.0, 2.206], [-1.538, 2.664, 2.206], [0.0, 3.553, 2.831], [-1.538, 0.888, 2.831], [-6.153, 3.553, 2.831], [-7.692, 0.888, 2.831], [-3.077, 3.553, 2.831], [-4.615, 0.888, 2.831], [-0.002, 3.553, 4.728], [-1.535, 0.892, 4.729], [-6.15, 3.556, 4.728], [-7.688, 0.886, 4.728], [-3.073, 3.55, 4.728], [-4.616, 0.888, 4.728], [-7.695, 4.435, 5.344], [0.01, 1.776, 5.345], [-4.605, 4.44, 5.344], [-6.155, 1.784, 5.344], [-1.54, 4.449, 5.345], [-3.079, 1.77, 5.345], [-6.154, 1.789, 7.243], [-7.697, 4.432, 7.243], [-4.6, 4.439, 7.244], [-9.215, 1.775, 7.245], [-3.08, 1.768, 7.246], [-1.539, 4.453, 7.246], [-6.15, 5.329, 7.813], [-1.534, 2.666, 7.818], [-4.612, 2.665, 7.874], [-9.225, 5.33, 7.876], [-3.073, 5.329, 7.903], [-7.688, 2.665, 7.902], [-6.149, 5.329, 9.657], [-1.532, 2.665, 9.666], [-4.611, 2.664, 9.792], [-9.223, 5.33, 9.795], [-7.687, 2.665, 9.88], [-3.071, 5.33, 9.882], [-4.688, 4.44, 10.409], [-3.037, 1.844, 10.411], [-1.492, 4.378, 10.412], [-6.112, 1.71, 10.412], [-7.648, 4.505, 10.415], [-0.067, 1.775, 10.416], [-6.147, 5.332, 12.746], [-1.518, 2.668, 12.77], [-3.064, 5.33, 12.73], [-7.673, 2.669, 12.772], [-4.537, 2.668, 14.366], [-0.029, 5.333, 14.425], [-6.099, 5.333, 16.084], [-3.053, 5.337, 15.991], [-7.661, 2.669, 16.034], [-1.53, 2.67, 16.372], [-4.878, 2.67, 18.022], [-8.939, 5.333, 18.072], [-3.07, 5.345, 19.296], [-6.116, 5.322, 19.752], [-1.405, 2.67, 19.727], [-7.62, 2.66, 20.316], [-3.891, 2.717, 21.799], [-0.524, 5.302, 21.591], [-6.294, 5.365, 22.827]]}}], "notes_on_the_results": {"notes": ["the search could add or remove atoms at the chemical potentials given, as if from a reservoir, and the interface energy includes what that gained; had the two crystals been their only source, with pure elements left over, the same cells would give 1.42 J/m², or less if those elements reacted in turn"]}, "run_times": ["structure search with the learned potential PET-MAD, 2 runs (133 to 169 atoms): 690 to 983 s each on 16 vCPUs (AMD EPYC).", "r²SCAN relaxation in our DFT code, 2 runs (133 to 169 atoms): 199 to 286 s each on 16 vCPUs (AMD EPYC).", "r²SCAN single point in our DFT code (169 atoms): 400 s on 16 vCPUs (Intel Xeon).", "r²SCAN single point in our DFT code (133 atoms): 163 s on 16 vCPUs (AMD EPYC)."]}